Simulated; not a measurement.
{"formula": "BiAsO4", "space_group": "P2_1/c", "property": "point defect", "of": {"defect": "F on O's site", "site": ["O", "4e", 0.1629, 0.5035, 0.2372]}, "method": {"name": "HSE06 supercell at one k-point, with the atoms held where r²SCAN left them after a search in PBEsol, and corrected for its size", "program": "VASP 6.6.1, with our DFT code for the band gap and the permittivities, and pydefect 0.10.1 for the correction"}, "notes": ["Only the nearest neighbours are listed, so longer bonds may be left out.", "In such a compound of Bi, HSE06's gap may be too wide as well as too narrow, and the levels' depths err with it.", "The remaining notes are on the crystal's structure and ground state.", "With spin–orbit coupling a gap in r²SCAN is usually too narrow, so it needn't be nearer the real one than the gap without."], "caution": "Some of these results are doubtful; see the notes after them.", "values": {"host_band_gap_eV": 4.82, "stable_charges": [1, -1], "transition_levels": [{"charges": "+1/-1", "above_valence_band_eV": 2.79, "below_conduction_band_eV": 2.03}]}, "structure": {"cell": {"a": 6.744, "b": 7.206, "c": 8.301, "beta": 126.66}, "sites": [["Bi", "4e", 0.1971, 0.1323, 0.2824], ["As", "4e", 0.3137, 0.6636, 0.202], ["O", "4e", 0.1347, 0.6433, 0.6124], ["O", "4e", 0.1629, 0.5035, 0.2372], ["O", "4e", 0.3599, 0.6018, 0.0267], ["O", "4e", 0.3878, 0.2076, 0.1084]], "relaxed_in": "r²SCAN", "starting_structure": "a measured one from the Crystallography Open Database"}, "ground_state": {"method": "r²SCAN", "program": "our DFT code", "energy_above_hull_meV_per_atom": 0, "magnetic_order": "none"}, "notes_on_the_results": {"notes": ["Charges from +1 to −1 were calculated, in a supercell of 72 atoms whose images lie 9.9 Å apart. There, at one mean-value k-point, away from Γ, VASP relaxed twelve defect structures with PBEsol, and then, with r²SCAN, the best at each charge that the defect held. A relaxation stops, often at its first step in the second functional, once it is predicted to gain under 4 meV more in the first or 8 meV in the second, and that gain is counted. One that runs out of steps may have up to 50 meV left. The size correction (after Kumagai and Oba) uses a static permittivity of 23 to 73 by axis. Of three sites it is on the one that is lowest at a charge of +1, by 0.01 and 0.02 eV in PBEsol. Its other charges were started only there, and on another site its levels may differ. Of the four sites that O has, only three were calculated.", "VASP then ran HSE06 on three of the defect's structures and on the perfect cell, with the atoms held. Those are the states that were stable in r²SCAN or might become so, and the hybrid hasn't tested any other charge. The valence-band top is the perfect cell's highest level, moved by r²SCAN's step from its k-point to the true top, and the gap of 4.8 eV is HSE06's by our DFT code. These values leave out spin–orbit coupling, which narrows the ground state's gap by 0.48 eV.", "As the Fermi level rises through the gap, the defect's charge goes from +1 to −1. (+1/−1) lies 2.79 eV above the valence-band top and 2.03 eV below the conduction-band bottom. It takes more than one electron at once (negative U), and there the charge 0 lies 0.73 eV higher.", "Counting from the valence-band top, the study from r²SCAN's energies, in the same gap, has (+1/−1) at 2.69 eV.", "At a charge of +1, it has 1 As at 1.76 Å, where O had 1 As at 1.67 Å. At a charge of −1, it has 2 Bi at 2.30 to 2.37 Å, 3 O at 2.41 to 2.80 Å and 2 As at 2.52 to 2.71 Å, where O had 1 As at 1.67 Å and 1 Bi at 2.51 Å, and lies 0.9 Å off the site.", "Another form of this crystal is 1 meV per atom lower, so this one may be unstable to a distortion that this supercell can't hold.", "The remaining notes are on the crystal's structure and ground state.", "Without spin–orbit coupling, a wide gap in r²SCAN of an oxide of Bi is typically within about 10% of the measured edge of absorption."], "on_the_method": {"known_error": "Twenty donors' levels were 0.13 eV from measured ones on average, but the eight deeper than 0.1 eV were 0.3 off and the worst 1.2."}}, "run_times": {"this_property": ["Our DFT code, r²SCAN single point (24 atoms, 36 k-points): 14 s on 4 vCPUs (AMD EPYC).", "Our DFT code, HSE06 single point with band energies (24 atoms, 20 k-points, bands at 5 k-points): 2.2 min on 16 vCPUs (AMD EPYC).", "Our DFT code, r²SCAN single point with band energies (24 atoms, 60 k-points, bands at 4 k-points): 23 s on 4 vCPUs (AMD EPYC).", "Our DFT code, r²SCAN DFPT Γ-point phonons, permittivity and Born charges with their ground state (24 atoms, 36 k-points, further k-points of its own for the field's response): 76 s on 16 vCPUs (AMD EPYC).", "pydefect, finite-size charge corrections, 13 runs: 2 to 3 s each on 4 vCPUs, summing to 30 s.", "Its runs, timed or not, include those on the perfect crystal, and the semilocal search for the defect's structures."]}}